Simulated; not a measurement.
{"series": "Capture at the (+1/0) level of Te on an anion's site, in several hosts", "what_changes": "the host", "about": "These values are gathered from the members' own records, and the series may have further members that aren't given here. A pair of members is compared in the methods that have both. The methods disagree on it if two put it in opposite orders, each by more than any stated margin, and it's otherwise too close to tell if one is within that margin. Signs are counted likewise. A percentage is null where the mean size is within the margin. Agreement between methods doesn't show that they're right.", "quantities": [{"quantity": "the level above the valence band, in eV", "methods_and_checks": ["DFT, in supercells of 120 to 224 sites, with the screened hybrid HSE06, r²SCAN with 1/ε∞ of exact exchange (DD-r²SCAN), the middle-range hybrid HISS and plain r²SCAN. Each has its own band edges and its own curves, along the line between the two charges' minima. A small v is a vacancy. HSE06's levels passed their lab check, missing 55 measured ones, mostly in Si, Ge and GaN, by 0.13 eV on average (10% of the gap), while HISS's and r²SCAN's failed it. HSE06's differences within a host missed by 0.14 eV, nearly their own mean size, its only three in oxides were about 0.4 eV too shallow, and no gate oxide or silicon nitride was checked."], "members": [{"member": "Te_O in wurtzite ZnO", "HSE06": 0.87, "DD-r²SCAN": 1.29, "HISS": 1.29}, {"member": "Te_O in bixbyite In₂O₃", "note": "+1 is never the stable charge.", "HSE06": 2.07, "DD-r²SCAN": 2.53, "HISS": 2.47, "r²SCAN": 1.45}, {"member": "Te_O in β-Ga₂O₃", "note": "It lies on site 1 of O's 3 kinds (3 Ga at a mean 1.91 Å in the crystal). +1 is never the stable charge.", "HSE06": 2.09, "DD-r²SCAN": 2.76, "HISS": 2.63, "r²SCAN": 1.37}, {"member": "Te_O in monoclinic ZrO₂", "note": "It lies on site 2 of O's 2 kinds (3 Zr at a mean 2.09 Å in the crystal). +1 is never the stable charge. Its own record has further notes. In Te_O(+1), Te has left its site.", "HSE06": 2.65, "DD-r²SCAN": 3.0, "HISS": 3.16, "r²SCAN": 1.98}, {"member": "Te_O in monoclinic HfO₂", "note": "It lies on site 2 of O's 2 kinds (3 Hf at a mean 2.08 Å in the crystal). +1 is never the stable charge. Its own record has further notes. In Te_O(+1), Te has left its site.", "HSE06": 2.67, "DD-r²SCAN": 3.09, "HISS": 3.18, "r²SCAN": 2.0}, {"member": "Te_O in α-quartz SiO₂", "note": "Its own record has further notes.", "HSE06": 2.86, "DD-r²SCAN": 4.49, "HISS": 3.51, "r²SCAN": 2.06}, {"member": "Te_O in α-Al₂O₃", "HSE06": 3.69, "DD-r²SCAN": 4.71, "HISS": 4.26, "r²SCAN": 3.0}]}, {"quantity": "the mean of the two charges' relaxation energies, in eV", "methods_and_checks": ["DFT, in supercells of 120 to 224 sites, with the screened hybrid HSE06, r²SCAN with 1/ε∞ of exact exchange (DD-r²SCAN), the middle-range hybrid HISS and plain r²SCAN. Each has its own band edges and its own curves, along the line between the two charges' minima. A small v is a vacancy. These missed their lab check: 20 in HSE06, mostly in GaN, were too large by 0.17 eV on average (53% of their mean), as an offset and not a factor, though changes within a host were good to 28%."], "members": [{"member": "Te_O in wurtzite ZnO", "note": "r²SCAN's rests on an extended curve.", "DD-r²SCAN": 0.65}, {"member": "Te_O in bixbyite In₂O₃", "note": "+1 is never the stable charge. r²SCAN's rests on an extended curve.", "HSE06": 0.97, "HISS": 1.21, "r²SCAN": 0.8}, {"member": "Te_O in β-Ga₂O₃", "note": "It lies on site 1 of O's 3 kinds (3 Ga at a mean 1.91 Å in the crystal). +1 is never the stable charge.", "HSE06": 1.01, "DD-r²SCAN": 1.06, "r²SCAN": 0.93}, {"member": "Te_O in monoclinic ZrO₂", "note": "It lies on site 2 of O's 2 kinds (3 Zr at a mean 2.09 Å in the crystal). +1 is never the stable charge. Its own record has further notes. In Te_O(+1), Te has left its site.", "HSE06": 1.03, "DD-r²SCAN": 1.07, "HISS": 1.12}, {"member": "Te_O in monoclinic HfO₂", "note": "It lies on site 2 of O's 2 kinds (3 Hf at a mean 2.08 Å in the crystal). +1 is never the stable charge. Its own record has further notes. In Te_O(+1), Te has left its site.", "HSE06": 1.05, "HISS": 1.12, "r²SCAN": 0.96}, {"member": "Te_O in α-quartz SiO₂", "note": "Its own record has further notes.", "DD-r²SCAN": 0.98, "HISS": 0.97}, {"member": "Te_O in α-Al₂O₃", "HSE06": 1.34, "DD-r²SCAN": 1.42, "HISS": 1.44, "r²SCAN": 1.29}]}, {"quantity": "the classical barrier to capturing an electron, in eV, where the level is in the gap and the curves give one under 2.5", "methods_and_checks": ["DFT, in supercells of 120 to 224 sites, with the screened hybrid HSE06, r²SCAN with 1/ε∞ of exact exchange (DD-r²SCAN), the middle-range hybrid HISS and plain r²SCAN. Each has its own band edges and its own curves, along the line between the two charges' minima. A small v is a vacancy. These missed their lab check: half of 16 in HSE06 were 0.12 to 2.3 eV where the measured activation energy is under 0.09, so a high one doesn't show that the real capture is slow."], "members": [{"member": "Te_O in wurtzite ZnO"}, {"member": "Te_O in bixbyite In₂O₃", "note": "+1 is never the stable charge.", "HSE06": 0.06, "DD-r²SCAN": 0.0, "HISS": 0.01}, {"member": "Te_O in β-Ga₂O₃", "note": "It lies on site 1 of O's 3 kinds (3 Ga at a mean 1.91 Å in the crystal). +1 is never the stable charge."}, {"member": "Te_O in monoclinic ZrO₂", "note": "It lies on site 2 of O's 2 kinds (3 Zr at a mean 2.09 Å in the crystal). +1 is never the stable charge. Its own record has further notes. In Te_O(+1), Te has left its site. r²SCAN's rests on an extended curve."}, {"member": "Te_O in monoclinic HfO₂", "note": "It lies on site 2 of O's 2 kinds (3 Hf at a mean 2.08 Å in the crystal). +1 is never the stable charge. Its own record has further notes. In Te_O(+1), Te has left its site. DD-r²SCAN's rests on an extended curve."}, {"member": "Te_O in α-quartz SiO₂", "note": "Its own record has further notes. HSE06's is over 2.5."}, {"member": "Te_O in α-Al₂O₃"}]}, {"quantity": "the classical barrier to capturing a hole, in eV, where the level is in the gap and the curves give one under 2.5", "methods_and_checks": ["DFT, in supercells of 120 to 224 sites, with the screened hybrid HSE06, r²SCAN with 1/ε∞ of exact exchange (DD-r²SCAN), the middle-range hybrid HISS and plain r²SCAN. Each has its own band edges and its own curves, along the line between the two charges' minima. A small v is a vacancy. These missed their lab check: half of 16 in HSE06 were 0.12 to 2.3 eV where the measured activation energy is under 0.09, so a high one doesn't show that the real capture is slow."], "members": [{"member": "Te_O in wurtzite ZnO", "note": "HSE06's, DD-r²SCAN's and HISS's rest on an extended curve.", "HSE06": 0.04, "r²SCAN": 0.04}, {"member": "Te_O in bixbyite In₂O₃", "note": "+1 is never the stable charge. HSE06's, DD-r²SCAN's and HISS's rest on an extended curve."}, {"member": "Te_O in β-Ga₂O₃", "note": "It lies on site 1 of O's 3 kinds (3 Ga at a mean 1.91 Å in the crystal). +1 is never the stable charge. HSE06's, DD-r²SCAN's and HISS's rest on an extended curve.", "r²SCAN": 0.09}, {"member": "Te_O in monoclinic ZrO₂", "note": "It lies on site 2 of O's 2 kinds (3 Zr at a mean 2.09 Å in the crystal). +1 is never the stable charge. Its own record has further notes. In Te_O(+1), Te has left its site. HSE06's, DD-r²SCAN's, HISS's and r²SCAN's rest on an extended curve."}, {"member": "Te_O in monoclinic HfO₂", "note": "It lies on site 2 of O's 2 kinds (3 Hf at a mean 2.08 Å in the crystal). +1 is never the stable charge. Its own record has further notes. In Te_O(+1), Te has left its site. DD-r²SCAN's and HISS's rest on an extended curve."}, {"member": "Te_O in α-quartz SiO₂", "note": "Its own record has further notes."}, {"member": "Te_O in α-Al₂O₃", "note": "HSE06's and HISS's rest on an extended curve."}]}]}